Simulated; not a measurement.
{"formula": "Pd6In5Ga", "space_group": "Cmmm", "property": "optical response and colour of a metal", "method": {"name": "r²SCAN", "program": "dft", "known_error": "In our tests on 21 metals, its reflectance near 633 nm missed the measured one by 4 percentage points in the median, but by 19 to 28 in copper, TiN and AuAl₂, and in an earlier test by 38 in VN."}, "notes": ["The spectrum is that of independent particles, without local fields or spin–orbit coupling. The free electrons' damping isn't calculated, but taken as 0.1 eV. The transitions between bands are smeared by 0.1 eV, and their lifetimes, which would smooth peaks and dips, are left out.", "A reflectance is a flat surface's at normal incidence, and the colour is that of its mirror reflection in daylight. They and ε are means over polarisations. The film is free-standing and has that mean ε, and the sunlight is AM1.5G. The sphere is far smaller than the wavelength, and a value for a range is a mean over photon energy.", "The lowest plasmon is taken as the first energy at which ε₁ rises through zero with an ε₂ under 2, or under 5 if that zero is sharp. The strongest peak of energy loss can lie far higher. Over 8 eV ε₁ often grazes zero, so the plasmon can be many eV wide, and another zero could have counted. Its energy hasn't been tested against measurement."], "values": {"unscreened_plasma_energy_of_free_electrons_eV": 6.49, "least_unscreened_plasma_energy_over_polarisations_eV": 5.87, "polarisation_of_plasmon_and_onset": "along a", "lowest_plasmon_eV": 11.92, "interband_onset_eV": null, "reflectance_percent": {"450 nm": 43, "550 nm": 47, "633 nm": 52, "650 nm": 58}, "permittivity_at_633_nm": {"ε1": -4.1, "ε2": 7.2}, "interband_ε2": {"0.5 eV": 62, "0.75 eV": 38, "1 eV": 15, "1.25 eV": 8.1, "1.5 eV": 6.8, "2 eV": 7.3, "3 eV": 9.1, "5 eV": 7.2}, "plasmonic_quality_−ε1/ε2_at_633_nm": 0.56, "colour_CIELAB": {"L*": 75, "a*": 1, "b*": 4, "C*": 4}, "sunlight_absorbed_by_an_opaque_piece_percent": 31, "daylight_through_a_10_nm_film_percent": 42, "width_of_hyperbolic_range_eV": 0.0, "absorption_of_a_small_sphere_in_water_um2_per_um3": {"400 to 700 nm": 28, "700 to 1350 nm": 4.0}, "mean_interband_ε2_from_800_to_2500_nm": 22}, "structure": {"cell": {"a": 4.559, "b": 13.765, "c": 6.507}, "sites": [["Pd", "4k", 0, 0, 0.2665], ["Pd", "8n", 0, 0.3458, 0.2597], ["In", "2b", 0.5, 0, 0], ["In", "4i", 0, 0.1697, 0], ["In", "4j", 0, 0.1709, 0.5], ["Ga", "2c", 0.5, 0, 0.5]], "relaxed_in": "r²SCAN", "starting_structure": "a calculated one from the Alexandria database"}, "ground_state": {"method": "r²SCAN", "program": "dft", "energy_above_hull_meV_per_atom": 31, "magnetic_order": "none"}, "notes_on_the_results": {"notes": ["The free electrons' plasma energy is 6.49 eV (6.9 along a, 5.9 along b and 6.6 along c). The plasmon is given for light polarised along a, where the crystal conducts best. That polarisation's ε₁ first rises through zero at 3.64 eV, but with an ε₂ of 6.9 that is too damped to count as a plasmon. The lowest zero that is sharp, or has little loss, is the plasmon at 11.92 eV.", "Up to 8 eV, the mean ε₂ of the transitions between bands has local peaks of 9.7 at 2.4 eV and 8.8 at 5.5 eV. For light polarised along a, the ε₂ of the transitions between bands is already over 1 at 0.3 eV, the lowest energy that is looked at, so no onset is given. A clear window, in which it stays under 1 just above the plasmon, is looked for only where the plasmon lies under 5 eV.", "At 633 nm, depending on the polarisation, it reflects 52% along a, 55% along b and 50% along c, a contrast of 6 points by the unrounded values.", "Between 0.5 and 5 eV, a small sphere of it in water absorbs with its most prominent peak at 1.92 eV, where its cross-section for each volume is 29 μm² per μm³ and ε is −4.8 + 5.9i for the polarisation that absorbs most. By 5 eV that cross-section has risen further, to 53. The sphere's plasmon needs ε₁ near −3.5 and a small ε₂.", "From 5.69 eV to 5.79 eV, ε₁ is negative for one polarisation and positive for another, and that is the widest of several such stretches. But to count as hyperbolic it has to be larger in size than ε₂ in both, and no such range is 0.05 eV wide. Within that stretch it comes nearest at 5.72 eV, where ε is −0.08 + 7.4i along a, −0.11 + 7.9i along b and 0.10 + 7.6i along c."]}, "run_times": {"this_property": ["r²SCAN single point with independent-particle optics (12 atoms, 320 k-points, 80-point k-mesh for the optics, 186 bands, k·p interpolation between the k-points): 2.8 min on 4 vCPUs (AMD EPYC)."]}}